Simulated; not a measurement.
{"formula": "SrMoF6", "space_group": "R-3", "property": "phonon spectrum", "method": {"name": "harmonic phonons by finite displacements in r²SCAN+U", "program": "Our DFT code for the forces and phonopy 4.13 for the interpolation, with our own scripts for the force constants and sums", "known_error": "In our tests of r²SCAN, 11 of 136 crystals with a measured structure had an imaginary mode, and in 7 crystals whose lowest mode was at 20i to 73i cm⁻¹, VASP's lay within 9 cm⁻¹ of it."}, "notes": ["The LO–TO splitting is from Born charges and ε∞ found by perturbation theory in our DFT code with PBEsol+U, on the crystal as relaxed in PBEsol+U, with a U of 4.38 eV on Mo, so the longitudinal modes and the highest frequency are less sure than the rest.", "The optical frequencies at Γ are without the shift of the longitudinal modes.", "The zone's boundary is listed only where a wave doubles the cell.", "A negative frequency is an imaginary one.", "Wavevectors q are in the reciprocal axes of the conventional cell.", "The remaining notes are on the crystal's structure and ground state.", "The gap in r²SCAN+U may be too narrow, but a U on Mo or W can also open a gap in a crystal that is really a metal.", "r²SCAN+U can choose the wrong magnetic order, or give one to a crystal that really has none."], "caution": "Some of these results are doubtful; see the notes after them.", "structure": {"cell": {"a": 5.499, "c": 15.843}, "sites": [["Sr", "3a", 0, 0, 0], ["Mo", "3b", 0, 0, 0.5], ["F", "18f", 0.043, 0.3871, 0.2415]], "relaxed_in": "r²SCAN+U (U = 2.7 eV on Mo)", "starting_structure": "a guess, made by putting other elements into another crystal's structure, and relaxing or resizing it with learned potentials"}, "values": {"has_imaginary_modes": null, "highest_frequency_cm-1": 655, "optical_frequencies_at_gamma_cm-1": [79, 79, 103, 103, 134, 152, 164, 164, 180, 180, 217, 229, 259, 276, 276, 359, 359, 507, 507, 535, 614], "highest_longitudinal_frequency_at_gamma_cm-1": 655, "frequencies_at_zone_boundary_cm-1": {"q = (1/2, 0, 1/2)": [-10, 33, 43, 78, 87, 93, 101, 120, 146, 165, 180, 205, 216, 220, 221, 240, 276, 282, 332, 372, 522, 533, 605, 612], "q = (0, 1/2, 1)": [17, 28, 43, 57, 77, 114, 119, 123, 130, 164, 165, 181, 205, 221, 230, 261, 281, 292, 357, 441, 521, 529, 553, 612], "q = (0, 0, 3/2)": [27, 27, 64, 74, 74, 86, 86, 103, 149, 149, 180, 180, 181, 226, 254, 259, 272, 272, 345, 345, 517, 517, 614, 644]}, "dispersion_cm-1": {"(ζ, 0, 0)": {"ζ = 0": [0, 0, 0, 79, 79, 103, 127, 134, 152, 164, 167, 180, 180, 217, 229, 259, 276, 307, 359, 359, 507, 535, 614, 629], "ζ = 1/4*": [-29, -3, 37, 66, 79, 112, 119, 125, 152, 158, 175, 194, 199, 221, 223, 251, 278, 292, 348, 368, 514, 535, 610, 618], "ζ = 3/8*": [-23, 28, 42, 64, 82, 102, 114, 121, 153, 160, 179, 203, 205, 218, 223, 248, 280, 282, 344, 374, 519, 536, 601, 613], "ζ = 3/4*": [18, 33, 40, 72, 78, 89, 111, 122, 142, 158, 170, 188, 207, 224, 234, 251, 277, 284, 351, 368, 513, 533, 607, 617], "ζ = 9/8*": [30, 33, 49, 64, 76, 92, 103, 115, 145, 155, 173, 184, 193, 226, 240, 259, 275, 282, 351, 358, 515, 519, 614, 634], "ζ = 3/2": [17, 28, 43, 57, 77, 114, 119, 123, 130, 164, 165, 181, 205, 221, 230, 261, 281, 292, 357, 441, 521, 529, 553, 612]}, "(ζ, ζ, 0)": {"ζ = 0": [0, 0, 0, 79, 79, 103, 127, 134, 152, 164, 167, 180, 180, 217, 229, 259, 276, 307, 359, 359, 507, 535, 614, 629], "ζ = 1/6*": [-33, 16, 40, 67, 76, 111, 117, 125, 152, 160, 173, 197, 202, 220, 223, 250, 278, 288, 351, 366, 518, 535, 607, 616], "ζ = 1/4*": [-29, 33, 41, 71, 83, 96, 113, 123, 158, 163, 170, 201, 212, 215, 223, 247, 277, 282, 347, 378, 526, 537, 591, 613], "ζ = 1/3": [-13, 33, 39, 74, 86, 92, 114, 121, 157, 163, 171, 190, 209, 220, 224, 252, 278, 282, 349, 395, 529, 540, 571, 612], "ζ = 1/2": [17, 28, 43, 57, 77, 114, 119, 123, 130, 164, 165, 181, 205, 221, 230, 261, 281, 292, 357, 441, 521, 529, 553, 612]}, "(0, 0, ζ)": {"ζ = 0": [0, 0, 0, 79, 79, 103, 103, 147, 152, 164, 164, 180, 180, 229, 234, 276, 276, 282, 359, 359, 507, 507, 614, 655], "ζ = 3/8*": [16, 16, 21, 76, 76, 104, 104, 133, 159, 159, 165, 182, 182, 229, 235, 275, 275, 281, 356, 356, 509, 509, 614, 654], "ζ = 3/4*": [28, 28, 40, 70, 70, 103, 103, 118, 151, 151, 175, 183, 183, 227, 238, 274, 274, 276, 351, 351, 512, 512, 614, 650], "ζ = 9/8*": [30, 30, 56, 69, 69, 94, 94, 108, 149, 149, 180, 181, 181, 226, 246, 268, 273, 273, 347, 347, 516, 516, 614, 646], "ζ = 3/2": [27, 27, 64, 74, 74, 86, 86, 103, 149, 149, 180, 180, 181, 226, 254, 259, 272, 272, 345, 345, 517, 517, 614, 644]}}, "density_of_states": {"bin_width_cm-1": 40, "percent_of_modes": [8, 9, 12, 9, 11, 12, 8, 4, 4, 3, 1, 0, 2, 7, 2, 6, 0], "percent_imaginary": 1.8}, "mean_frequency_cm-1": null, "zero_point_energy_meV_per_atom": null, "vibrational_entropy_J_per_K_mol_atoms": null, "isochoric_heat_capacity_J_per_K_mol_atoms": null}, "ground_state": {"method": "r²SCAN+U", "program": "our DFT code", "energy_above_hull_meV_per_atom": 14, "magnetic_order": "ferromagnetic", "kind_of_order_is_decided_in_this_method": false}, "notes_on_the_results": {"notes": ["The force constants are from frozen waves at 4 distinct wavevectors, on a superlattice that is at least 10 Å across. One more wave was calculated, where the interpolation was imaginary. 3 further waves were calculated apart, and the interpolation doesn't use them.", "It isn't settled whether any mode is imaginary. The lowest calculated mode is 13i cm⁻¹ at q = (1/3, 1/3, 0). That mode's stiffness is within the calculation's noise of zero. It has 60% of its kinetic energy on F, 25% on Sr and 14% on Mo. F moves furthest.", "The sums over the modes don't count as values, since they need every mode to be real, which is in doubt. With every imaginary mode, which is 1.8% of all, taken as a real one of the same size, the sums over the zone give a mean frequency of 238 cm⁻¹, a zero-point energy of 44.2 meV per atom, and at 298 K an entropy of 31.9 and a heat capacity of 21.6 J/(K·mol of atoms). The lowest gap in the spectrum runs from 307 to 332 cm⁻¹.", "The forces are those of its calculated ferromagnetic order at 0 K.", "The dispersion's lines are in the reciprocal axes of the conventional cell, and run from Γ up to the wave that doubles the primitive cell. A point with * is interpolated, which is least sure for the lowest branches, and can make a real mode imaginary. At ζ = 0 the longitudinal modes have their shift for that direction. A mode with * that lies below the lowest calculated one may be the interpolation's own error. Here the interpolation may well make the lowest modes too soft.", "The remaining notes are on the crystal's structure and ground state.", "The crystal lies 14 meV per atom above another structure of this formula, one built by analogy with a form of SrCrF₆, in space group P-1.", "The magnetic order is undecided, since the lowest states are too close to rank with confidence.", "The gap depends on the order: in r²SCAN+U and on the same k-points, another state, with opposed spins and no net moment, has a gap that is 0.08 eV wider."]}, "run_times": {"this_property": ["Our DFT code, r²SCAN+U single point, 3 runs (8 atoms, spin-polarised): from 17 s (200 k-points) to 54 s (240 k-points) on 4 vCPUs (AMD EPYC), summing to 1.9 min.", "Our DFT code, r²SCAN+U single point, 104 runs (spin-polarised): from 16 s (8 atoms, 200 k-points) to 2.1 min (40 atoms, 40 k-points) on 16 vCPUs (AMD EPYC), summing to 1.8 h.", "Our DFT code, PBEsol+U single point, 4 runs (8 atoms, spin-polarised): from 5 s to 6 s (both of those: 3×3×3 k-mesh, light settings) on 4 vCPUs (AMD EPYC), summing to 23 s.", "Our DFT code, PBEsol+U search for the lowest filling of the orbitals, 2 runs (8 atoms, spin-polarised, light settings): 4 s (16 k-points) and 17 s (25 k-points) on 4 vCPUs (AMD EPYC).", "Our DFT code, PBEsol+U relaxation, 2 runs (8 atoms, spin-polarised): 19 s (81 k-points, 10 steps) and 34 s (4×4×4 k-mesh, 12 steps) on 4 vCPUs (AMD EPYC).", "Our DFT code, PBEsol+U relaxation (8 atoms, 6×6×6 k-mesh, spin-polarised, 2 steps): 11 s on 16 vCPUs (AMD EPYC).", "Our DFT code, PBEsol+U single point with band energies, 2 runs (8 atoms, 6×6×6 k-mesh, spin-polarised): 18 s (bands at 40 k-points) and 19 s (bands at 80 k-points) on 4 vCPUs (AMD EPYC).", "Our DFT code, PBEsol+U DFPT permittivity and Born charges with their ground state (8 atoms, 98 k-points, further k-points of its own for the field's response, spin-polarised): 27 s on 16 vCPUs (AMD EPYC).", "phonopy, phonon spectrum and thermal properties from given force constants (8 atoms): 4 s on 4 vCPUs (AMD EPYC).", "phonopy, phonon density of states from given force constants (8 atoms): 2 s on 4 vCPUs (AMD EPYC).", "phonopy, phonon dispersion from given force constants (8 atoms): 2 s on 4 vCPUs (AMD EPYC).", "Together these used 30 vCPU-hours."]}}